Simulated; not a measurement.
{"formula": "Ti3Ni4Bi4", "space_group": "I-42m", "property": "effective masses", "method": {"name": "r²SCAN without spin–orbit coupling or phonons, as the bare bands' conductivity masses, averaged over each edge's carriers at 300 K", "program": "The DFT code and BoltzTraP2 26.3.1", "known_error": "We have no test on the edges of a gap that may lie between d levels, whose masses depend strongly on the functional."}, "notes": ["A carrier's mass is the harmonic mean over directions.", "The distance to the next band is the least at one k-point, among the states within 0.1 eV of the edge.", "Spin–orbit coupling on its heavy atoms can change the masses markedly.", "Coordinates of k are in the reciprocal axes of the conventional cell.", "The remaining notes are on the crystal's structure and ground state.", "Without spin–orbit coupling, the gap in r²SCAN of a compound of Pb, Bi or Po can be far wider than the real one, as it is in PbTe and Bi₂Te₃."], "structure": {"cell": {"a": 6.024, "c": 11.875}, "sites": [["Ti", "2a", 0, 0, 0], ["Ti", "4d", 0, 0.5, 0.25], ["Ni", "8i", 0.2308, 0.2308, 0.1303], ["Bi", "4c", 0, 0.5, 0], ["Bi", "4e", 0, 0, 0.2702]], "relaxed_in": "r²SCAN", "starting_structure": "a calculated one from the Open Quantum Materials Database"}, "values": {"electron_mass_mₑ": 1.1, "electron_masses_by_direction_mₑ": {"in the ab plane": 1.7, "along c": 0.63}, "electron_density_of_states_mass_mₑ": 2.4, "effective_density_of_conduction_states_at_300_K_per_cm3": 9.5e+19, "conduction_bottom_at": "near k = (0.07, 0, 1)", "distance_to_the_next_conduction_band_eV": 0.0, "hole_mass_mₑ": 0.94, "hole_masses_by_direction_mₑ": {"in the ab plane": 0.63, "along c": 28}, "hole_density_of_states_mass_mₑ": 2.5, "effective_density_of_valence_states_at_300_K_per_cm3": 1e+20, "valence_top_at": "zone-boundary point k = (0.5, 0.5, 0)", "distance_to_the_next_valence_band_eV": 0.1}, "ground_state": {"method": "r²SCAN", "program": "dft", "energy_above_hull_meV_per_atom": 0, "magnetic_order": "none"}, "run_times": {"this_property": ["r²SCAN single point with band energies, 3 runs (11 atoms, 5×5×5 k-mesh): from 15 s (bands at 2 k-points) to 32 s (bands at 30 k-points) on 4 vCPUs (AMD EPYC), summing to 72 s.", "r²SCAN single point with band energies, 4 runs (11 atoms, 5×5×5 k-mesh): from 21 s (bands at 190 k-points) to 31 s (bands at 320 k-points) on 16 vCPUs (AMD EPYC), summing to 1.8 min.", "BoltzTraP2, band interpolation and Boltzmann transport (11 atoms, 7 bands, 466 irreducible k-points): 14 s on 4 vCPUs (AMD EPYC).", "Together these used 34 vCPU-minutes."]}}